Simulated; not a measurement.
{"title": "Electromigration barriers: the Al vacancy on Al3Lu(111)", "crystal": {"formula": "Al3Lu", "structure": "L12", "space group": "Pm-3m (221)", "r²SCAN conventional cell's edges in Å, and its angles": [4.16, 4.16, 4.16, 90.0, 90.0, 90.0]}, "face": "An ideal cut, bare and relaxed, with no search for a reconstruction or segregation. It has Al and Lu outermost. Of the 5 densest lattice planes that were compared, this has the lowest r²SCAN surface energy, as the mean of a cut's two sides.", "method": "Plane-wave PAW DFT, in a periodic slab of 60 atoms, 9.7 Å thick, with its lowest layers held, about 15 Å of vacuum and a dipole correction, at the perfect crystal's lattice at 0 K, with no spin–orbit coupling or zero-point energy. The learned potential PET-MAD proposed the starting structures, and gives none of the values. Structures and vibrations are r²SCAN's, without spin, with 0.25 eV of Gaussian smearing and k-points about 0.21 Å⁻¹ apart. Energies are single points on an interpolated mesh that is twice as fine, extrapolated from 0.15 eV of smearing to none, each with a search for lower electronic and magnetic states at 0.36 Å⁻¹. PBEsol and RPBE take those structures, scaled to their own volumes of the crystal. The smooth cutoff's middle is 360 eV in r²SCAN and 360 eV in the others. The vibrations of form 2 were run separately, in 2 minutes on an H100, and aren't among its listed runs.", "lab_check": "This method missed its lab check. The main method differed from 11 measured barriers of a metal's own adatom, on faces of Al, Cu, Ir, Rh and W, by 22% on average (9 too high), and gave no value for 1 more. Our limit for passing is 20%. Vacancies, formation energies and compounds' faces are unchecked.", "our_tests": "In r²SCAN, on pure metals, larger slabs moved 47 defects' easiest barriers on average by 5% of their mean size (0.29 eV at most, and 8 by over 10%), their formation energies by 10% (0.22 eV, and 22), and 39 activation energies by 4% (0.28 eV, and 7). Denser k-points moved barriers and activation energies by under 1% on average, and δD's prefactor by up to twofold. Compounds' faces weren't tested so. A search can miss a lower form or route. ", "about": "As this defect travels it carries 1 Al atom the other way. A migration barrier is the highest saddle of the lowest route found on which the defect advances without end, over the lowest form that has the same atoms, which needn't lie on that route. How much it carries depends on its number too, so the activation energy adds its formation energy, with atoms taken from or given to the bulk. That is an effective energy at 300 °C, with the chemical potentials that the bulk's single defects set at the exact composition. δD is its number per area in equilibrium, with its vibrations' entropy, times its diffusion coefficient and an atom's volume, on a terrace with no steps or thermal expansion. Neither δD nor the activation energy is given where it forms for under 0.15 eV in this slab, since a face with so cheap a defect wouldn't stay as it was cut. Rates are from classical harmonic transition-state theory, with the forms in equilibrium with each other, and are poor for barriers under about 0.15 eV. All methods use r²SCAN's vibrations of all the free atoms, in which any mode under 0.6 THz counts as that, but for a saddle's unstable one. Diffusion is that of a walk on the listed hops. A hop with no prefactor of its own takes that of r²SCAN's limiting one, and a form with no vibrations of its own takes the entropy of r²SCAN's lowest. The walk's count of parallel paths can be threefold off. The temperatures stand for a working chip, an accelerated test and the hottest step in making its wiring, at zero pressure. The current's force isn't calculated here. Lengths are in Å, volumes in Å³, charges in e and moments in μB. Bader charges are rough, and are left out where the program found their basins unstable.", "search": {"about": "The potential tried hops of near atoms of either element into an empty site, and of two in a chain where one alone fell back. The defect had to stay within about 5 Å across, with at most three further misplaced atoms or empty sites, and no deeper than 1.6 Å. It sought no saddle over 7 eV. r²SCAN screened the likely hops by single points, and refined the lowest routes by climbing-image elastic bands.", "on the potential": {"forms": 7, "elastic bands": 48}, "in r²SCAN": {"single points": 7, "relaxations": 5, "elastic bands": 5}}, "supercell": [[8.8245, 5.0948, 0.0], [-8.8245, 5.0948, 0.0], [0.0, 0.0, 25.0]], "top layers of the clean face, in r²SCAN": {"Al": {"mean Bader charge": -0.36}, "Lu": {"mean Bader charge": 1.25}}, "forms, with energies over each method's lowest": [{"form": 1, "energy, eV": {"r²SCAN": 0.0, "PBEsol": 0.01, "RPBE": 0.0}, "in r²SCAN": {"parts": [{"part": "Al vacancy", "site's depth under the top": 0.0, "neighbours": {"Al": "1 at 1.90, 1 at 3.13, 1 at 3.17, 1 at 3.26, 1 at 3.29, 1 at 3.53", "Lu": "1 at 2.72, 1 at 2.76, 1 at 2.91"}, "neighbours in the perfect cell": {"Al": "2 at 2.84, 2 at 2.97, 2 at 3.04", "Lu": "2 at 2.94, 1 at 3.06"}, "neighbours' mean Bader charges": {"Al": -0.58, "Lu": 1.32}}], "other atoms far off any site, with that distance": [["Al", 1.8], ["Al", 0.99]], "structure": {"elements, in order": "Al18Lu6Al26Lu9", "positions": [[-7.3538, 4.2457, 6.5], [-4.4123, 4.2457, 6.5], [2.9415, 6.7931, 6.5], [-1.4707, 7.6423, 8.9017], [1.4707, 7.6423, 8.9017], [0.0, 5.0949, 8.9017], [4.4123, 4.2457, 6.5], [7.3538, 4.2457, 6.5], [-2.9415, 6.7931, 6.5], [1.4708, 2.5474, 8.9017], [4.4123, 2.5474, 8.9017], [-5.883, 5.0948, 8.9017], [-1.4707, 4.2457, 6.5], [1.4707, 4.2457, 6.5], [0.0, 1.6983, 6.5], [-4.4123, 2.5474, 8.9017], [-1.4708, 2.5474, 8.9017], [5.883, 5.0948, 8.9017], [0.0, 6.7931, 6.5], [-2.9415, 5.0948, 8.9017], [2.9415, 1.6983, 6.5], [0.0, 0.0, 8.9017], [-2.9415, 1.6983, 6.5], [2.9415, 5.0948, 8.9017], [1.48, 5.9365, 11.3783], [-1.4361, 5.9375, 11.2974], [0.0228, 8.4622, 11.2963], [-7.316, 4.2369, 13.7955], [-4.4397, 4.2027, 13.7978], [2.9107, 6.8368, 13.7998], [1.6071, 7.5854, 16.199], [0.1024, 4.9447, 16.2299], [-4.4469, 5.9375, 11.2975], [1.4615, 0.8417, 11.3783], [2.9187, 3.3673, 11.2963], [4.2028, 4.383, 13.5002], [7.5629, 4.3828, 13.5002], [-2.9416, 6.5609, 13.5178], [1.3341, 2.4906, 16.1991], [5.8827, 3.4654, 15.3467], [-5.9858, 4.9447, 16.2297], [-1.4817, 0.889, 11.2849], [4.4233, 5.9839, 11.2849], [-2.9415, 3.4143, 11.3714], [-1.4434, 4.2027, 13.7979], [1.4328, 4.2369, 13.7957], [0.0308, 1.7418, 13.7998], [-4.5086, 2.6485, 16.2675], [-1.3748, 2.6485, 16.2677], [5.883, 5.7364, 16.9359], [-5.8824, 3.3972, 11.3295], [-0.0822, 6.8258, 13.8552], [-2.9416, 5.3079, 16.1194], [5.883, 3.3991, 11.3226], [3.0236, 1.731, 13.8553], [-0.1996, -0.1404, 16.1298], [-0.0006, 3.3972, 11.3295], [-2.9416, 1.6537, 13.8156], [3.1408, 4.9547, 16.1299]]}}}, {"form": 2, "energy, eV": {"r²SCAN": 0.18, "PBEsol": 0.0, "RPBE": 0.15}, "in r²SCAN": {"parts": [{"part": "Al vacancy", "site's depth under the top": 0.0}], "its vibrations' entropy over form 1's, in k": 0.5, "its share of these defects at 300 °C": 0.04}}], "hops, with energies likewise": [{"hop": 1, "from form": 2, "to form": 1, "moves": ["Al goes 1.92 Å, from Al's site to off the sites"], "saddle, eV": {"r²SCAN": 0.38, "PBEsol": 0.22, "RPBE": 0.31}}, {"hop": 2, "from form": 2, "to form": 2, "moves": ["Al goes 3.19 Å, from Al's site to Al's site", "Al goes 2.99 Å, from Al's site to Al's site", "Al swings aside and back"], "saddle, eV": {"r²SCAN": 1.22, "PBEsol": 1.12, "RPBE": 1.06}, "r²SCAN Vineyard prefactor from form 1, THz": 38.0}], "directions": {"in any direction": {"the hops in one period of r²SCAN's route, each in some orientation and sense": [2, 2], "limiting hop": {"r²SCAN": 2, "PBEsol": 2, "RPBE": 2}, "migration barrier, eV": {"r²SCAN": 1.22, "PBEsol": 1.12, "RPBE": 1.06, "spread": "0.16 eV, or 14% of their mean size"}, "form 1 isn't on this route, whose barrier from its own lowest form is, in eV": {"r²SCAN": 1.04, "PBEsol": 1.12, "RPBE": 0.91}, "activation energy, with its formation, eV": {"r²SCAN": 1.93, "PBEsol": 2.06, "RPBE": 1.74, "spread": "0.32 eV, or 17% of their mean size"}, "rates": {"r²SCAN unstable mode, i THz": 2.0, "r²SCAN Vineyard prefactor from form 1, in the fixed cell, THz": 38.0, "prefactor in a method with another limiting hop or lowest form, from r²SCAN's vibrations of those, as used, THz": {"PBEsol": 23.0}, "log10 of the passages over one such saddle each way, per second, over the number of defects in the lowest form": {"100 °C": {"r²SCAN": -2.9, "PBEsol": -1.7, "RPBE": -0.8, "spread": 2.1}, "300 °C": {"r²SCAN": 2.8, "PBEsol": 3.5, "RPBE": 4.2, "spread": 1.4}, "400 °C": {"r²SCAN": 4.4, "PBEsol": 5.0, "RPBE": 5.6, "spread": 1.2}}}, "log10 of the defect's own diffusion coefficient at 300 °C, in cm²/s": {"r²SCAN": -11.6, "PBEsol": -11.1, "RPBE": -10.3}, "log10 of δD, in cm³/s": {"100 °C": {"r²SCAN": -34.9, "PBEsol": -36.5, "RPBE": -32.2, "spread": 4.3}, "300 °C": {"r²SCAN": -25.8, "PBEsol": -26.8, "RPBE": -24.0, "spread": 2.8}, "400 °C": {"r²SCAN": -23.2, "PBEsol": -24.1, "RPBE": -21.7, "spread": 2.4}}, "limiting saddle, in r²SCAN": {"moving atoms": [{"element": "Al", "neighbours": {"Al": "1 at 2.57, 1 at 2.81", "Lu": "1 at 2.88, 1 at 3.07"}}, {"element": "Al", "off the straight line": 0.67, "neighbours": {"Al": "1 at 2.66, 1 at 2.67, 1 at 2.75, 1 at 2.81, 1 at 2.96", "Lu": "1 at 3.03, 1 at 3.08"}}, {"element": "Al", "off the straight line": 0.44, "neighbours": {"Al": "1 at 2.64, 1 at 2.66, 1 at 2.68", "Lu": "1 at 2.93, 1 at 2.96, 1 at 3.11"}}], "structure": {"elements, in order": "Al18Lu6Al26Lu9", "positions": [[-7.3538, 4.2457, 6.5], [-4.4123, 4.2457, 6.5], [2.9415, 6.7931, 6.5], [-1.4707, 7.6423, 8.9017], [1.4707, 7.6423, 8.9017], [0.0, 5.0949, 8.9017], [4.4123, 4.2457, 6.5], [7.3538, 4.2457, 6.5], [-2.9415, 6.7931, 6.5], [1.4708, 2.5474, 8.9017], [4.4123, 2.5474, 8.9017], [-5.883, 5.0949, 8.9017], [-1.4707, 4.2457, 6.5], [1.4707, 4.2457, 6.5], [0.0, 1.6983, 6.5], [-4.4123, 2.5474, 8.9017], [-1.4708, 2.5474, 8.9017], [5.883, 5.0948, 8.9017], [0.0, 6.7931, 6.5], [-2.9415, 5.0948, 8.9017], [2.9415, 1.6983, 6.5], [0.0, 0.0, 8.9017], [-2.9415, 1.6983, 6.5], [2.9415, 5.0948, 8.9017], [1.4666, 5.9391, 11.3613], [-1.431, 5.9475, 11.3064], [0.0035, 8.4953, 11.3387], [-7.3664, 4.2459, 13.7407], [-4.4689, 4.216, 13.8241], [2.9299, 6.7705, 13.7889], [1.6434, 7.4972, 16.1886], [0.1155, 4.9843, 16.2107], [-4.4353, 5.9388, 11.2944], [1.4783, 0.8523, 11.3223], [2.9337, 3.3934, 11.3041], [4.3506, 4.3234, 13.5882], [7.335, 4.3022, 13.7056], [-2.9526, 6.5969, 13.5648], [1.2748, 2.6102, 16.1484], [5.5538, 3.0549, 15.7173], [-5.3348, 6.5586, 16.7758], [-1.4611, 0.8559, 11.3112], [4.4234, 5.9643, 11.2867], [-2.9384, 3.422, 11.3392], [-1.4226, 4.2231, 13.7764], [1.4492, 4.2391, 13.7763], [0.0248, 1.6841, 13.7668], [-4.4685, 2.5683, 16.2219], [-1.3684, 2.5997, 16.2022], [5.9644, 5.543, 16.5499], [-5.8844, 3.3904, 11.3414], [-0.0705, 6.8303, 13.843], [-2.8869, 5.1756, 16.1537], [5.8798, 3.3956, 11.3084], [2.978, 1.7179, 13.7622], [0.0191, -0.1131, 16.1695], [0.0043, 3.3892, 11.3308], [-2.9398, 1.7339, 13.7184], [3.1352, 4.9127, 16.154]]}}}}, "for reference, copper's vacancy on (111), calculated alike": {"migration barrier, eV": {"r²SCAN": 0.74, "PBEsol": 0.75, "RPBE": 0.63}, "activation energy, with its formation, eV": {"r²SCAN": 1.61, "PBEsol": 1.68, "RPBE": 1.35}}, "doubts": ["Some of these results are doubtful; see the notes after them."], "notes_on_the_results": {"doubts": ["In r²SCAN the Al adatom on (111) forms for under 0.15 eV, so in equilibrium this face wouldn't stay as it was cut."]}, "run_times": ["r²SCAN relaxation of the crystal, and its stresses in each functional, in the DFT code (4 atoms): 30 s on 16 vCPUs (AMD EPYC).", "r²SCAN relaxation of the clean face in the DFT code (20 atoms): 45 s on 16 vCPUs (Intel Xeon).", "r²SCAN relaxation, 3 runs (59 to 60 atoms): 12 to 16 s each on one H100.", "r²SCAN single point, with a search for lower electronic states, in the DFT code, 2 runs (59 to 60 atoms): 15 to 27 s each on one H100.", "PBEsol single point, with a search for lower electronic states, in the DFT code, 5 runs (59 to 60 atoms): 41 to 68 s each on 16 vCPUs (AMD EPYC, Intel Xeon 6975P-C).", "RPBE single point, with a search for lower electronic states, in the DFT code, 5 runs (59 to 60 atoms): 52 to 126 s each on 16 vCPUs (AMD EPYC, Intel Xeon).", "r²SCAN vibrations in the DFT code (60 atoms): 297 s on 16 vCPUs (AMD EPYC).", "search for forms and paths on a learned potential, 2 runs (59 atoms): 227 to 228 s each on 16 vCPUs (AMD EPYC, Intel Xeon).", "r²SCAN single points on proposed structures in the DFT code (59 atoms): 99 s on 16 vCPUs (Intel Xeon 6975P-C).", "r²SCAN relaxation, 3 runs (59 atoms): 32 to 76 s each on 16 vCPUs (AMD EPYC, Intel Xeon, Intel Xeon 6975P-C).", "r²SCAN climbing-image elastic band in the DFT code, 3 runs (59 atoms): 206 to 529 s each on 16 vCPUs (Intel Xeon, Intel Xeon 6975P-C).", "r²SCAN single point, with a search for lower electronic states, in the DFT code, 4 runs (59 atoms): 85 to 158 s each on 16 vCPUs (AMD EPYC, Intel Xeon, Intel Xeon 6975P-C).", "r²SCAN vibrations, for some of the atoms, in the DFT code, 4 runs (59 atoms): 991 to 3,233 s each on 16 vCPUs (AMD EPYC, Intel Xeon, Intel Xeon 6975P-C, Intel Xeon Platinum 8259CL).", "r²SCAN single points on proposed structures in the DFT code (59 atoms): 12 s on one H100.", "r²SCAN climbing-image elastic band in the DFT code, 2 runs (59 atoms): 27 to 28 s each on one H100.", "PBEsol single point, with a search for lower electronic states, in the DFT code (59 atoms): 16 s on one H100.", "RPBE single point, with a search for lower electronic states, in the DFT code (59 atoms): 22 s on one H100.", "r²SCAN vibrations, for some of the atoms, in the DFT code, 3 runs (59 atoms): 53 to 58 s each on one H100."]}